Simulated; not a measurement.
{"formula": "HfZrO4", "space_group": "I4_1md", "property": "orbital make-up of the electronic states", "method": {"name": "r²SCAN, with Löwdin's projections of the states", "program": "our DFT code", "known_error": "In our tests on 61 crystals, our DFT code and VASP agreed within 0.05 eV on a centre and 1 point on a share nine times in ten, but another choice of orbitals often changes a share by 10 to 60% of itself, and typically moves a centre by 0.1 eV, or by 0.3 for an early metal's d and 0.7 for a metal's p."}, "notes": ["Our DFT code projects the states on free atoms' orbitals, made orthogonal by Löwdin's method, and our own script averages over energy, so counts and shares are approximate.", "A shell's centre is the mean energy of the middle 80% of its filled states, over all its element's atoms, and its marks are the means around their 10% and 90% points. Its count includes its share of the bonds, so a formally empty shell has one too.", "What a shell has below the lowest energy that is counted, as in the 2s bands of N, O and F, is left out, so its count can be short.", "Energies are from the valence-band top, and states are counted down to −12 eV. A shell may have gaps between its marks, so its centre is a mean and needn't be a level. Weight in a distant band can pull a mark far out, and the centre too.", "The shares of the highest filled and the lowest empty state are means over any states that are degenerate with them. Those within 0.3 eV can differ, since a flatter band nearby can outweigh that state.", "The rest of the states lies in shells that aren't named, such as most elements' outer s, or in no orbital, as between the atoms. Most metals' empty p shells aren't projected on, so their neighbours' counts and shares take in part of that weight.", "These states are calculated without spin–orbit coupling, which would split Hf 5d.", "The remaining notes are on the crystal's structure and ground state.", "The gap in r²SCAN is typically 20 to 30% too narrow, by our tests."], "structure": {"cell": {"a": 6.863, "c": 6.478}, "sites": [["Hf", "4a", 0, 0, 0], ["Zr", "4a", 0, 0, 0.5], ["O", "8b", 0, 0.1942, 0.7518], ["O", "8b", 0, 0.195, 0.2479]], "relaxed_in": "r²SCAN", "starting_structure": "a calculated one from the Alexandria database"}, "values": {"filled_shells": {"Hf 5d": {"electrons_per_atom": 1.6, "centre_eV": -3.28, "lower_mark_eV": -4.4, "upper_mark_eV": -1.5}, "Zr 4d": {"electrons_per_atom": 1.7, "centre_eV": -3.29, "lower_mark_eV": -4.4, "upper_mark_eV": -1.5}, "O 2p": {"electrons_per_atom": 4.9, "centre_eV": -2.28, "lower_mark_eV": -4.1, "upper_mark_eV": -0.8}}, "shares_within_0.3_eV_of_the_valence_band_top_percent": {"O 2p": 99, "the rest": 1}, "shares_within_0.3_eV_of_the_conduction_band_bottom_percent": {"Zr 4d": 64, "Hf 5d": 24, "O 2p": 7, "the rest": 5}, "shares_of_the_highest_filled_state_percent": {"O 2p": 99}, "shares_of_the_lowest_empty_state_percent": {"Zr 4d": 58, "Hf 5d": 27, "O 2p": 2, "the rest": 13}}, "ground_state": {"method": "r²SCAN", "program": "our DFT code", "energy_above_hull_meV_per_atom": 52, "magnetic_order": "none"}, "notes_on_the_results": {"notes": ["The remaining notes are on the crystal's structure and ground state.", "Another structure of this formula, one from the Materials Project in space group I4_1md too but with its atoms arranged differently, lies 14 meV per atom below the crystal."]}, "run_times": {"this_property": ["Our DFT code, r²SCAN single point with density of states (12 atoms, 6×6×6 k-mesh, 12×12×12 k-mesh for the density of states): 15 s on 16 vCPUs (AMD EPYC)."]}}